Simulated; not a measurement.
{"formula": "RbNaFe2I8", "space_group": "P-3", "property": "refractive index and optical absorption", "method": {"name": "r²SCAN+U+rVV10 by independent particles, moved to HSE06's gap, without excitons, local fields, phonons or spin–orbit coupling", "program": "dft", "known_error": "We have no test on magnets, and in our tests on 54 other crystals with direct gaps over 1.2 eV, it missed the refractive index measured below the gap by 3% on average."}, "notes": ["In a magnet one shift for all transitions is crude, and those within an ion's own shell, which colour many such crystals, are missing. Its magnetic order, with its orbitals, has less symmetry than the given structure, and so adds to any difference between polarisations. Domains, or warmth, would average that part out. If p, d or f levels of I form a band edge, spin–orbit coupling mixes them, which can brighten a weak or forbidden transition, though not one that parity forbids.", "Spin–orbit coupling, which is left out, narrows the band gap by an estimated 0.18 eV, and may move the onsets by as much.", "The onsets share the error of HSE06's gap. In our tests on 44 magnetic insulators of 3d metals, HSE06 missed the measured gap, mostly an edge of absorption, by 0.7 eV on average, and was usually too wide.", "The remaining notes are on the crystal's structure and ground state.", "In our tests on five chlorides and bromides, the gap in r²SCAN with a U was up to 1.5 eV too narrow.", "With spin–orbit coupling a gap in r²SCAN+U+rVV10 is usually too narrow, so it needn't be nearer the real one than the gap without.", "r²SCAN+U+rVV10 can choose the wrong magnetic order, or give one to a crystal that really has none."], "caution": "Some of these results are doubtful; see the notes after them.", "values": {"refractive_index_at_long_wavelengths": 2.09, "electronic_permittivity": 4.38, "refractive_index_at_589_nm": 2.38, "refractive_index_at_589_nm_by_polarisation": {"across c": 2.39, "along c": 2.37}, "birefringence_at_long_wavelengths": 0.015, "birefringence_at_589_nm": 0.018, "abbe_number": null, "onset_of_direct_absorption_at_1_per_μm_eV": 2.4, "onset_above_band_gap_eV": 0.07, "onset_of_direct_absorption_at_10_per_μm_eV": 2.53, "direct_absorption_at_589_nm_per_μm": 0, "efficiency_of_an_ideal_solar_cell_0.5_μm_thick_by_direct_absorption_percent": 14.1}, "structure": {"cell": {"a": 7.294, "c": 10.519}, "sites": [["Rb", "1a", 0, 0, 0], ["Na", "1b", 0, 0, 0.5], ["Fe", "2d", "1/3", "2/3", 0.2449], ["I", "2d", "1/3", "2/3", 0.0024], ["I", "6g", -0.0067, 0.3371, 0.3179]], "relaxed_in": "r²SCAN+U+rVV10 (U = 2.5 eV on Fe)", "starting_structure": "a calculated one from the Alexandria database"}, "ground_state": {"method": "r²SCAN+U+rVV10", "program": "dft", "energy_above_hull_meV_per_atom": 61, "magnetic_order": "antiferromagnetic"}, "notes_on_the_results": {"notes": ["Every transition is moved up by 0.75 eV, which makes the least direct gap 2.36 eV, as in HSE06. The band gap in HSE06 is 2.33 eV, and without phonons nothing is absorbed between the two.", "The transition across r²SCAN+U+rVV10's least direct gap is weak: its Kane energy 2|p|²/m is 0.02 eV, as a mean over polarisations (0.01 across c and 0.04 along c). That is summed over the 4 transitions within about 0.03 eV of the lowest. No transition at that point up to 3.0 eV higher has a mean Kane energy of 1 eV.", "The polarisations' onsets lie close together: their spread, from where one reaches 1 per μm to where all do, is 0.04 eV.", "Up to 9 eV, the mean ε₂, smoothed by 0.1 eV, has peaks of 4.5 at 3.0 eV, 2.8 at 5.8 eV and 6.4 at 7.9 eV.", "The mean index rises by 0.7054 from 656 to 486 nm, for an Abbe number of 2.0, which doesn't count, since the crystal absorbs at or near those wavelengths.", "Sunlight (AM1.5G) offers 8.5 mA/cm² above the band gap of 2.33 eV, of which a film 500 nm thick on a mirror, with no reflection at its front, absorbs 7.5. With only the radiative loss of a perfect absorber with that gap, a film's efficiency would be 14.1%.", "The order of its spins splits polarisations that the given structure makes alike, so the spread of the onsets is unsure, and the birefringence may owe something to that order.", "The remaining notes are on the crystal's structure and ground state.", "In its magnetic order, a distortion shifts atoms by up to 0.01 Å, which is averaged out in the structure that is given.", "The ground state's band edges weren't searched for again with spin–orbit coupling, so its gap with that may be too wide."]}, "run_times": {"this_property": ["HSE06 single point with band energies (24 atoms, 6 k-points, bands at 9 k-points, spin-polarised): 2.4 min on 32 vCPUs (AMD EPYC).", "r²SCAN+U+rVV10 single point with independent-particle optics (24 atoms, 48 k-points, 367 bands, k·p interpolation between the k-points, spin-polarised): 9.6 min on 16 vCPUs (Intel Xeon).", "r²SCAN+U+rVV10 single point with independent-particle optics (24 atoms, 48 k-points, 1 k-point for the optics, 72 empty bands, spin-polarised): 2.4 min on 16 vCPUs (AMD EPYC).", "Together these used 4.5 vCPU-hours."]}}